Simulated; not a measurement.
{"formula": "K2Co3O6", "space_group": "C2", "property": "magnetic ground state among collinear orders", "method": {"name": "r²SCAN+U (U = 2.3 eV on Co)", "program": "dft", "known_error": "On oxides and halides with a U in our tests, it told rightly whether a magnet has a net moment or is an antiferromagnet in 158 of 184, missed measured ordered moments by 0.3 μB on average, and gave an order to 10 of 11 that really have none. Its competing phases and elements may have used any of our builds. Put on one zero, their energies agreed within 0.13 meV per atom in nine of ten, but about one magnetic run in fifty ended in another state."}, "notes": ["The moments are spins alone, and a site's is that within a sphere whose radius is about 0.4 of its atom's shortest bond.", "A label such as Co2 counts that element's sites, in the structure's order.", "The crystal's structure is within 0.1 Å of space group C2/m.", "In our tests on oxides, the gap in r²SCAN with a U missed measured ones by 0.5 eV on average, and was about as often too wide as too narrow.", "The nearest spins form triangles, whose three spins can't all be opposed. So a non-collinear order, which this search leaves out, may be lower.", "With a U, an order of the d orbitals can distort a crystal far more than it really does."], "caution": "Some of these results are doubtful; see the notes after them.", "structure": {"cell": {"a": 4.962, "b": 8.594, "c": 6.251, "beta": 105.01}, "sites": [["K", "2a", 0, 0, 0], ["K", "2a", 0, 0.3321, 0], ["Co", "2b", 0, 0.1691, 0.5], ["Co", "2b", 0, 0.5031, 0.5], ["Co", "2b", 0, 0.8354, 0.5], ["O", "4c", 0.217, 0.3376, 0.6589], ["O", "4c", 0.2166, 0.6673, 0.66], ["O", "4c", 0.223, 0.0026, 0.6595]], "relaxed_in": "r²SCAN+U (U = 2.3 eV on Co)", "starting_structure": "a calculated one, made by putting other elements into a structure from the Materials Project or the Crystallography Open Database and relaxing it with the learned potential PET-OMat"}, "values": {"magnetic_order": "antiferromagnetic", "kind_of_order_is_decided_in_this_method": true, "net_moment_μB_per_formula_unit": 0.0, "site_moments_μB": {"Co2": [1.08, -1.08], "O1": [0.03, -0.03]}, "list_of_orders": [{"order": "the ground state's order (spins opposed in 2/3 of the Co2–Co2 pairs at 4.96 Å, all at 6.25 Å and none at 6.90 Å)", "energy_meV_per_magnetic_atom": -6.5}, {"order": "spins opposed in 2/3 of the Co2–Co2 pairs at 4.96 Å, none at 6.25 Å and all at 6.90 Å", "energy_meV_per_magnetic_atom": -6.5}, {"order": "spins opposed in 2/3 of the Co2–Co2 pairs at 4.96 Å, all at 6.25 Å and all at 6.90 Å", "energy_meV_per_magnetic_atom": -6.4}, {"order": "spins opposed in 2/3 of the Co2–Co2 pairs at 4.96 Å, none at 6.25 Å and none at 6.90 Å", "energy_meV_per_magnetic_atom": -6.3}, {"order": "parallel spins", "energy_meV_per_magnetic_atom": 0}]}, "ground_state": {"method": "r²SCAN+U", "program": "dft", "energy_above_hull_meV_per_atom": 25}, "notes_on_the_results": {"notes": ["By their coarse meshes of k-points, the list's energies can be several meV off.", "The crystal's relaxation began in space group C2/m with 11 atoms in the primitive cell, and didn't keep that symmetry.", "Another structure of this formula, one from our own calculations in space group C2/m too but with its atoms arranged differently, lies 10 meV per atom below the crystal.", "Spins are opposed in 2/3 of the Co2–Co2 pairs at 4.96 Å and in all at 6.25 Å. The spins form alternating (−1 1 1) layers, 3.9 Å apart.", "This is the lowest state found from 12 collinear starts. The list's distances and energies, per magnetic atom, are from rougher runs with fewer k-points, on the structure relaxed from parallel spins. With the two compared states relaxed and with the full k-points, this state lies 6.6 meV per magnetic atom below parallel spins. The list leaves out further states, from 0.0 up. The atoms that count as magnetic here are 1/3 of the Co.", "The electrons with a U may settle in several states, and this is the lowest that a search found in this cell. The orbitals with a U have less symmetry than the starting structure, and the atoms were free to follow. A run that starts from free atoms' orbitals, with high parallel spins, ends instead in a metal with moments of 2.9 μB. That lies 279 meV per atom above the lowest state that a search of the orbitals finds, with both on a starting guess that a learned potential had relaxed and DFT hadn't."]}}